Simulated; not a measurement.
{"formula": "In8SnBi2", "space_group": "Immm", "property": "optical response and colour of a metal", "method": {"name": "r²SCAN", "program": "dft", "known_error": "In our tests on 21 metals, its reflectance near 633 nm missed the measured one by 4 percentage points in the median, but by 19 to 28 in copper, TiN and AuAl₂, and in an earlier test by 38 in VN."}, "notes": ["The spectrum is that of independent particles, without local fields or spin–orbit coupling. The free electrons' damping isn't calculated, but taken as 0.1 eV. The transitions between bands are smeared by 0.1 eV, and their lifetimes, which would smooth peaks and dips, are left out.", "A reflectance is a flat surface's at normal incidence, and the colour is that of its mirror reflection in daylight. They and ε are means over polarisations. The film is free-standing and has that mean ε, and the sunlight is AM1.5G. The sphere is far smaller than the wavelength, and a value for a range is a mean over photon energy.", "The lowest plasmon is taken as the first energy at which ε₁ rises through zero with an ε₂ under 2, or under 5 if that zero is sharp. The strongest peak of energy loss can lie far higher. Over 8 eV ε₁ often grazes zero, so the plasmon can be many eV wide, and another zero could have counted. Its energy hasn't been tested against measurement.", "The remaining notes are on the crystal's structure and ground state.", "r²SCAN puts grey tin, the reference for Sn, about 0.1 eV per atom too far below white tin, the metal (against the real difference in Mehl et al., arXiv:2010.07168). So a metal's formation energy can be about 0.1 eV too high for each Sn atom, as our fit to measured intermetallics also finds, with a wide scatter. That changes its energy above the hull only where elemental Sn is a competing phase."], "caution": "The crystal's structure or ground state is in some doubt; see the notes after the results.", "values": {"unscreened_plasma_energy_of_free_electrons_eV": 5.54, "least_unscreened_plasma_energy_over_polarisations_eV": 5.01, "polarisation_of_plasmon_and_onset": "along a", "lowest_plasmon_eV": 11.48, "interband_onset_eV": null, "reflectance_percent": {"450 nm": 82, "550 nm": 81, "633 nm": 82, "650 nm": 82}, "permittivity_at_633_nm": {"ε1": -32, "ε2": 24}, "interband_ε2": {"0.5 eV": 161, "0.75 eV": 110, "1 eV": 83, "1.25 eV": 69, "1.5 eV": 51, "2 eV": 23, "3 eV": 8.4, "5 eV": 2.2}, "plasmonic_quality_−ε1/ε2_at_633_nm": 1.3, "colour_CIELAB": {"L*": 92, "a*": 1, "b*": 0, "C*": 1}, "sunlight_absorbed_by_an_opaque_piece_percent": 18, "daylight_through_a_10_nm_film_percent": 14, "width_of_hyperbolic_range_eV": 0.0, "absorption_of_a_small_sphere_in_water_um2_per_um3": {"400 to 700 nm": 6.7, "700 to 1350 nm": 1.7}, "mean_interband_ε2_from_800_to_2500_nm": 90}, "structure": {"cell": {"a": 4.437, "b": 8.351, "c": 17.045}, "sites": [["In", "4g", 0, 0.3153, 0], ["In", "4i", 0, 0, 0.1276], ["In", "8l", 0, 0.1996, 0.3631], ["Sn", "2b", 0, 0.5, 0.5], ["Bi", "4j", 0.5, 0, 0.2593]], "relaxed_in": "r²SCAN", "starting_structure": "a calculated one from the Alexandria database"}, "ground_state": {"method": "r²SCAN", "program": "dft", "energy_above_hull_meV_per_atom": 82, "magnetic_order": "none"}, "notes_on_the_results": {"notes": ["The free electrons' plasma energy is 5.54 eV (6.0 along a, 5.0 along b and 5.6 along c). The plasmon is given for light polarised along a, where the crystal conducts best. With the transitions between bands, the lowest plasmon lies at 11.48 eV, where that polarisation's ε₁ rises through zero and ε₂, with the free electrons' part, is 0.25.", "For light polarised along a, the ε₂ of the transitions between bands is already over 1 at 0.3 eV, the lowest energy that is looked at, so no onset is given. A clear window, in which it stays under 1 just above the plasmon, is looked for only where the plasmon lies under 5 eV.", "At 633 nm, depending on the polarisation, it reflects 82% along a, 79% along b and 86% along c, a contrast of 6 points by the unrounded values.", "The absorption of a small sphere of it in water has no strong, clear peak between 0.5 and 5 eV, but rises to 105 μm² per μm³ by 5 eV. The sphere's plasmon needs ε₁ near −3.5 and a small ε₂.", "The remaining notes are on the crystal's structure and ground state.", "The crystal's relaxation moved far from the starting structure."]}, "run_times": {"this_property": ["r²SCAN single point with independent-particle optics (11 atoms, 192 k-points, 96-point k-mesh for the optics, 162 bands, k·p interpolation between the k-points): 3.6 min on 4 vCPUs (Intel Xeon)."]}}